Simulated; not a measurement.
{"formula": "HfZr3O", "space_group": "Pm-3m", "property": "surface energy and work function", "of": {"face": "(1 1 1)", "terminations": ["O, with HfZr3 at 1.31 Å beneath it as cut", "HfZr3, with O at 1.31 Å beneath it as cut"]}, "method": {"name": "r²SCAN on a slab", "program": "dft", "known_error": "In our r²SCAN tests, work functions were 0.2 eV too low on average and up to 0.7 (37 faces of 16 crystals), and five elements' mean surface energies within 21% of measurement; compounds' are untested."}, "notes": ["The surface stress is rough: in our test on one face of a metal, it went from 0.8 to 1.9 N/m with the mesh and the thickness.", "The cut breaks 16.9 Hf–Zr (3.21 Å), 16.9 Zr–Zr (3.21 Å) and 8.4 Zr–O (2.27 Å) bonds per nm², for the two new faces together.", "The slab's two sides differ, so its energy and stress are their means, and any pair of numbers is in the order of the terminations.", "The slab is bare and stoichiometric. A learned potential (PET-OMat) chose its cut and starting positions, from which r²SCAN relaxed it, with its middle held. A reconstruction may have been missed, and no other thickness was tried.", "The values leave out spin–orbit coupling."], "values": {"mean_surface_energy_J_per_m2": 1.87, "work_function_eV": [4.09, 4.46], "mean_tensile_surface_stress_averaged_over_directions_N_per_m": 0.9, "outer_atoms_move_out_from_slab_middle_A": [{"O": -0.42}, {"Hf": -0.09, "Zr": -0.06}]}, "structure": {"cell": {"a": 4.534}, "sites": [["Hf", "1a", 0, 0, 0], ["Zr", "3c", 0, 0.5, 0.5], ["O", "1b", 0.5, 0.5, 0.5]], "relaxed_in": "r²SCAN", "starting_structure": "a calculated one from the Alexandria database", "slab": {"atoms": 30, "thickness_A": 15.7, "surface_cell": {"a": 6.41, "b": 6.41, "gamma": 60.0}}}, "ground_state": {"method": "r²SCAN", "program": "dft", "energy_above_hull_meV_per_atom": 38, "magnetic_order": "none"}, "notes_on_the_results": {"notes": ["Another cut of this face gives 1.87 J/m²."]}, "run_times": {"this_property": ["The learned potential PET-OMat, first guess at the structure, which DFT may not use (5 atoms): 7 s on 4 vCPUs (AMD EPYC).", "The learned potential PET-OMat, screening and relaxations of candidate slabs, 3 runs (at most 112 atoms): from 35 s (1 face) to 1.7 min (7 faces) on 16 vCPUs (AMD EPYC), summing to 3.0 min.", "r²SCAN relaxation in a fixed cell, 2 runs (cell with vacuum): 74 s (15 atoms, 64 k-points, 5 steps) and 76 s (30 atoms, 36 k-points, 6 steps) on 4 vCPUs (Intel Xeon).", "r²SCAN relaxation in a fixed cell (60 atoms, 24 k-points, cell with vacuum, 5 steps): 2.1 min on 16 vCPUs (AMD EPYC).", "r²SCAN single point, 4 runs: from 13 s (5 atoms, 2,160 k-points) to 98 s (10 atoms, 1,125 k-points) on 4 vCPUs, summing to 3.5 min.", "r²SCAN single point, 2 runs (cell with vacuum): 87 s (30 atoms, 81 k-points) and 2.1 min (60 atoms, 45 k-points) on 16 vCPUs (AMD EPYC).", "r²SCAN relaxation in a fixed cell, 2 runs (cell with vacuum): 55 s (25 atoms, 48 k-points, 5 steps) and 67 s (50 atoms, 24 k-points, 6 steps) on 16 vCPUs (AMD EPYC).", "r²SCAN single point, 3 runs: from 23 s (10 atoms, 1,134 k-points) to 78 s (50 atoms, 54 k-points, cell with vacuum) on 16 vCPUs (AMD EPYC), summing to 2.6 min.", "r²SCAN single point (5 atoms, 2,268 k-points): 40 s on 4 vCPUs (AMD EPYC).", "Together these used 4.0 vCPU-hours.", "These runs were for 5 cuts of its faces together."]}}